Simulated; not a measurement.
{"formula": "Ag2GeTeO6", "space_group": "R3", "property": "phonon spectrum", "method": {"name": "harmonic phonons by finite displacements in r²SCAN", "program": "The DFT code for the forces and phonopy 4.13 for the interpolation, with our own scripts for the force constants and sums", "known_error": "In our tests of r²SCAN on insulators without moments, the highest optical frequency at Γ, without any longitudinal shift, was typically 1.3% from the measured one (91 crystals) and the entropy at 298 K 1.2% (62), with nine in ten within about 6 and 4%, but one soft polar mode was 30% too low."}, "notes": ["The force constants are from frozen waves at 4 distinct wavevectors, on a superlattice that is at least 10 Å across.", "The LO–TO splitting is from Born charges and ε∞ found by perturbation theory with r²SCAN.", "The optical frequencies at Γ are without the shift of the longitudinal modes.", "The sums over the modes are given whether or not the crystal survives to each temperature, and leave out anharmonicity and thermal expansion.", "An instability between the calculated wavevectors could be missed, as could a weak one to a uniform strain.", "The Debye temperature is that of a Debye spectrum with the same mean frequency, and can lie far from the usual one, which rests on the sound waves.", "Wavevectors q are in the reciprocal axes of the conventional cell.", "The values leave out spin–orbit coupling.", "The remaining notes are on the crystal's structure and ground state.", "r²SCAN puts Cu's and Ag's filled d levels too high, so such a compound's gap is typically 0.8 to 1.5 eV too narrow, and can close."], "caution": "Some of these results are doubtful; see the notes after them.", "structure": {"cell": {"a": 5.115, "c": 17.043}, "sites": [["Ag", "3a", 0, 0, 0], ["Ag", "3a", 0, 0, 0.2862], ["Ge", "3a", 0, 0, 0.4788], ["Te", "3a", 0, 0, 0.8062], ["O", "9b", 0.0096, 0.3891, 0.0786], ["O", "9b", 0.0504, 0.7169, 0.5388]], "relaxed_in": "r²SCAN", "starting_structure": "a calculated one, made by putting other elements into a structure from the Materials Project or the Crystallography Open Database and relaxing it with the learned potential PET-OMat"}, "values": {"has_imaginary_modes": null, "highest_frequency_cm-1": 702, "optical_frequencies_at_gamma_cm-1": [79, 79, 82, 82, 91, 124, 176, 225, 225, 301, 311, 312, 312, 339, 339, 433, 433, 514, 514, 554, 570, 570, 636, 651, 681, 681, 682], "highest_longitudinal_frequency_at_gamma_cm-1": 699, "frequencies_at_zone_boundary_cm-1": {"q = (0, 0, 3/2)": [6, 6, 59, 59, 88, 95, 95, 111, 126, 174, 225, 225, 297, 313, 315, 315, 339, 339, 435, 435, 514, 514, 577, 577, 588, 648, 678, 678, 679, 702], "q = (1/2, 0, 1/2)": [46, 51, 66, 74, 88, 92, 93, 132, 143, 212, 238, 238, 267, 271, 282, 297, 360, 375, 455, 481, 509, 517, 583, 591, 610, 628, 652, 682, 684, 695], "q = (0, 1/2, 1)": [52, 58, 63, 67, 75, 91, 95, 135, 149, 212, 234, 242, 269, 273, 277, 294, 364, 368, 452, 486, 511, 531, 579, 594, 604, 636, 650, 680, 681, 692]}, "dispersion_cm-1": {"(ζ, 0, 0)": {"ζ = 0": [0, 0, 0, 79, 80, 82, 91, 92, 124, 175, 225, 225, 301, 311, 312, 336, 339, 351, 433, 449, 514, 554, 569, 570, 629, 636, 651, 681, 682, 696], "ζ = 3/4*": [38, 51, 69, 75, 80, 87, 96, 115, 146, 167, 228, 234, 284, 289, 309, 313, 349, 360, 447, 456, 512, 547, 572, 581, 589, 649, 655, 680, 681, 695], "ζ = 3/2": [52, 58, 63, 67, 75, 91, 95, 135, 149, 212, 234, 242, 269, 273, 277, 294, 364, 368, 452, 486, 511, 531, 579, 594, 604, 636, 650, 680, 681, 692]}, "(ζ, ζ, 0)": {"ζ = 0": [0, 0, 0, 79, 80, 82, 91, 92, 124, 175, 225, 225, 301, 311, 312, 336, 339, 351, 433, 449, 514, 554, 569, 570, 629, 636, 651, 681, 682, 696], "ζ = 1/3*": [45, 63, 66, 74, 88, 91, 129, 138, 141, 208, 224, 230, 252, 259, 315, 318, 326, 379, 459, 489, 510, 514, 581, 599, 613, 627, 650, 680, 684, 691], "ζ = 1/2": [52, 58, 63, 67, 75, 91, 95, 135, 149, 212, 234, 242, 269, 273, 277, 294, 364, 368, 452, 486, 511, 531, 579, 594, 604, 636, 650, 680, 681, 692]}, "(0, 0, ζ)": {"ζ = 0": [0, 0, 0, 79, 79, 82, 82, 91, 157, 176, 225, 225, 301, 311, 312, 312, 339, 339, 433, 433, 514, 514, 570, 570, 587, 649, 679, 681, 681, 699], "ζ = 3/4": [4, 4, 66, 66, 67, 89, 91, 92, 149, 175, 225, 225, 299, 312, 313, 314, 338, 339, 432, 436, 514, 514, 572, 576, 588, 649, 679, 679, 680, 701], "ζ = 3/2": [6, 6, 59, 59, 88, 95, 95, 111, 126, 174, 225, 225, 297, 313, 315, 315, 339, 339, 435, 435, 514, 514, 577, 577, 588, 648, 678, 678, 679, 702]}}, "density_of_states": {"bin_width_cm-1": 40, "percent_of_modes": [1, 13, 10, 5, 3, 7, 5, 8, 5, 3, 0, 5, 5, 3, 8, 4, 6, 8]}, "mean_frequency_cm-1": 346, "mean_frequency_by_element_cm-1": {"Ag": 80, "Ge": 272, "Te": 250, "O": 463}, "debye_temperature_of_the_mean_frequency_K": 664, "widest_gap_cm-1": 52, "branch_groups": [{"branches": 10, "range_cm-1": [0, 212], "kinetic_energy_percent": {"Ag": 59, "Te": 17, "O": 12, "Ge": 11}}, {"branches": 2, "range_cm-1": [224, 244], "kinetic_energy_percent": {"O": 86}}, {"branches": 6, "range_cm-1": [251, 379], "kinetic_energy_percent": {"O": 67, "Ge": 22, "Te": 11}}, {"branches": 2, "range_cm-1": [431, 489], "kinetic_energy_percent": {"O": 89}}, {"branches": 2, "range_cm-1": [506, 555], "kinetic_energy_percent": {"O": 87}}, {"branches": 8, "range_cm-1": [563, 702], "kinetic_energy_percent": {"O": 94}}], "zero_point_energy_meV_per_atom": 64.4, "vibrational_free_energy_meV_per_atom": {"50 K": 64, "100 K": 61, "200 K": 48, "298 K": 28, "600 K": -69, "1000 K": -254}, "vibrational_entropy_J_per_K_mol_atoms": {"50 K": 3.1, "100 K": 7.9, "200 K": 16.2, "298 K": 23.1, "600 K": 38.1, "1000 K": 50.2}, "isochoric_heat_capacity_J_per_K_mol_atoms": {"50 K": 4.9, "100 K": 9.1, "200 K": 15.3, "298 K": 19.1, "600 K": 23.1, "1000 K": 24.2}, "isochoric_specific_heat_at_298_K_J_per_g_K": 0.373, "mean_on_site_force_constant_N_per_m": {"Ag": 49, "Ge": 403, "Te": 710, "O": 233}, "rms_displacement_along_one_axis_at_298_K_Å": null, "rms_displacement_along_one_axis_at_0_K_Å": null, "rms_displacement_by_axis_at_298_K_Å": null}, "ground_state": {"method": "r²SCAN", "program": "dft", "energy_above_hull_meV_per_atom": 0, "magnetic_order": "none"}, "notes_on_the_results": {"notes": ["No mode is imaginary at the wavevectors that were calculated. Between them the interpolation dips to 6i cm⁻¹ in a few modes, which is probably its own error. Calculated directly at q = (0, 0, 3/4), where it gave 6i, the lowest mode is 4 cm⁻¹.", "The mode of 6 cm⁻¹ at q = (0, 0, 3/2) is within the calculation's noise of zero, and so might be imaginary.", "The zone's boundary is listed only where a wave doubles the cell. The softest mode there has 33% of its kinetic energy on Te, 25% on Ag, 24% on O and 18% on Ge, and moves the atoms mostly perpendicular to c.", "The displacements are unsettled and may be far off, and the sums at 50 to 200 K are less sure than the rest, since they rest on the longest waves, which the interpolation makes too soft.", "The dispersion's lines are in the reciprocal axes of the conventional cell, and run from Γ up to the wave that doubles the primitive cell. A point with * is interpolated, which is least sure for the lowest branches, and can make a real mode imaginary. At ζ = 0 the longitudinal modes have their shift for that direction. Here the interpolation may well make the lowest modes too soft."]}, "run_times": {"this_property": ["r²SCAN single point, 2 runs (10 atoms, 8×8×8 k-mesh): 31 to 37 s each on 4 vCPUs (AMD EPYC).", "r²SCAN single point, 102 runs: from 12 s (10 atoms, 8×8×8 k-mesh) to 2.5 min (40 atoms, 128 k-points) on 16 vCPUs, summing to 66 min.", "r²SCAN DFPT permittivity and Born charges with their ground state (10 atoms, 196 k-points, further k-points of its own for the field's response): 42 s on 16 vCPUs (AMD EPYC).", "phonopy, phonon spectrum and thermal properties from given force constants (10 atoms): 5 s on 4 vCPUs (Intel Xeon).", "phonopy, phonon density of states from given force constants (10 atoms): 3 s on 4 vCPUs (Intel Xeon).", "phonopy, phonon dispersion from given force constants (10 atoms): 1 s on 4 vCPUs (Intel Xeon).", "Together these used 18 vCPU-hours."]}}